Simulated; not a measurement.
{"property": "how strain changes a point defect's energies", "host": "θ-phase CuAl2", "formula": "CuAl2", "defect": "Ti on a site of Al", "symbol": "Ti_Al", "method": "Plane-wave PAW DFT, in a supercell of 96 sites with 6×6×6 k-points, Methfessel–Paxton smearing of 0.2 eV and the defect's own symmetry, at 0 K and without vibrations, dispersion or spin–orbit coupling. It started on that site and was rattled and relaxed, and no other site was searched. PBEsol relaxed the atoms to 0.005 eV/Å without strain, and to 0.01 at each strain of the series. r²SCAN and RPBE each moved the atoms again, without strain. Each method has its own lattice and elastic constants, and its cutoff's middle is 390 eV in PBEsol, 450 eV in r²SCAN and 390 eV in RPBE. Each relaxed cell was searched for lower electronic states of that symmetry. A strained one starts from the unstrained structure and magnetic order, so another form may come lower under strain. Dipoles come from the stress less the perfect supercell's, averaged over the defect's own symmetry.", "known_error": "On about 4×4×4 k-points the main method (PBEsol, or RPBE in Fe, Co and Ni) missed 63 measured volumes of solutes and vacancies in elemental metals by just over 25% of their mean size on average, with every clear sign right, which narrowly fails a mark that was set beforehand. It was worst in iron and for both vacancies that were checked, whose contractions came out about twice the measured ones. No compound was checked. The series' departures from straight lines depend on the k-mesh, and are unsure.", "definitions": "Strain and stress are positive in tension. The conventional cell's a lies along x and its b in the plane of x and y, and tensors are listed as xx, yy, zz, yz, xz and xy. The elastic dipole is minus the formation energy's slope in the strain, with the atoms' chemical potentials fixed. The relaxation volume is that energy's slope in the pressure, where 1 Å³ is 6.24 meV/GPa. It's the crystal's change of volume at a fixed number of sites. An atom's listed neighbours are only its nearest, and may leave out bonds that are over about a tenth longer. Under biaxial strain the crystal is a film on the named plane with a free face, and under uniaxial stress a bar along the named direction with free sides, both by linear elasticity.", "notes": ["In this host the slopes under biaxial strain or uniaxial stress may depend on the k-mesh. In three of eight repeats on a finer k-mesh in non-cubic metals, a single defect's slope under biaxial strain or uniaxial stress moved by 12 to 17%, while its volume held."], "host_crystal": {"space_group": "I4/mcm", "a_b_c_Å": {"PBEsol": [5.999, 5.999, 4.818], "r²SCAN": [6.001, 6.001, 4.8], "RPBE": [6.107, 6.107, 4.913]}, "volume_per_atom_Å3": {"PBEsol": 14.45, "r²SCAN": 14.4, "RPBE": 15.27}, "bulk_modulus_GPa": {"PBEsol": 109, "r²SCAN": 114, "RPBE": 94}, "elastic_constants_in_PBEsol_GPa": {"C11": 186, "C12": 78, "C13": 65, "C33": 194, "C44": 33, "C66": 54}}, "structure_in_PBEsol": {"point_group_within_0.04_Å": "mm2", "in_words": "One Ti has 4 Cu at 2.66 Å, 1 Al at 2.69 Å and 6 Al at 2.88 to 2.97 Å, and lies 0.15 Å from a site of Al, which in the perfect crystal has 5 neighbours at a mean 2.59 Å.", "nearest_atoms_Å": ["Ti 0.00 0.00 0.00", "Cu -0.88 2.20 1.21", "Cu -0.88 2.20 -1.21", "Al -1.90 -1.90 0.00", "Cu 2.20 -0.88 -1.21", "Cu 2.20 -0.88 1.21", "Al 1.17 1.17 2.37", "Al 1.17 1.17 -2.37", "Al 0.13 -1.76 2.39", "Al -1.76 0.13 2.39", "Al -1.76 0.13 -2.39", "Al 0.13 -1.76 -2.39"]}, "Bader_charges_and_volumes_in_PBEsol": "Ti +0.98 e and 12.5 Å³; the perfect host's Al +0.90 e and 11.9 Å³; the perfect host's Cu -1.81 e and 19.5 Å³", "elastic_dipole_eV": {"PBEsol": [-0.7, -0.7, -0.1, 0.0, 0.0, -1.3], "r²SCAN": [-0.3, -0.3, 1.1, 0.0, 0.0, -1.5], "RPBE": [-0.4, -0.4, 0.0, 0.0, 0.0, -1.2]}, "relaxation_volume_Å3": {"PBEsol": -0.7, "r²SCAN": 0.3, "RPBE": -0.4}, "slopes_of_the_formation_energy": {"meV_per_%_of_biaxial_strain": {"(0 0 1)": {"PBEsol": 13, "r²SCAN": 12, "RPBE": 8}}, "meV_per_%_of_strain_under_uniaxial_stress": {"[1 0 0]": {"PBEsol": 4, "r²SCAN": 4, "RPBE": 2}}}, "agreement_of_the_methods": "Each of the defect's volumes and slopes has 3 methods. Of the 2 that aren't close to zero, they differ on the sign of 1 (the volume of the defect), and their range is a median 90% of the largest size.", "series_in_PBEsol": {"hydrostatic_pressure": {"volume_change_%": [-1.5, 0.0, 1.5], "pressure_GPa": [1.69, 0.0, -1.58], "defect": {"change_in_formation_energy_meV": [-6, 0, 8], "mean_distance_from_Ti_to_its_4_nearest_Cu_Å": [2.648, 2.661, 2.674]}}, "biaxial_strain_on_(0 0 1)": {"strain_%": [-2.0, -1.0, 0.0, 1.0, 2.0], "stress_GPa": [-4.53, -2.26, 0.0, 2.13, 4.16], "volume_change_per_unit_strain": 1.33, "defect": {"change_in_formation_energy_meV": [-13, -11, 0, 10, 11], "mean_distance_from_Ti_to_its_4_nearest_Cu_Å": [2.626, 2.644, 2.661, 2.68, 2.701]}}, "uniaxial_stress_along_[1 0 0]": {"strain_%": [-1.0, 0.0, 1.0], "stress_GPa": [-1.43, 0.0, 1.45], "volume_change_per_unit_strain": 0.44, "defect": {"change_in_formation_energy_meV": [-6, 0, 2], "mean_distance_from_Ti_to_its_4_nearest_Cu_Å": [2.656, 2.661, 2.668]}}}, "run_times": ["PBEsol relaxation, in the DFT code (96 atoms): 14 s on 32 vCPUs (AMD EPYC).", "PBEsol relaxation and search for lower states of the perfect supercell, in the DFT code (96 atoms): 37 s on 32 vCPUs (AMD EPYC).", "PBEsol relaxation and search for lower states, in the DFT code (96 atoms): 224 s on 32 vCPUs (AMD EPYC).", "PBEsol relaxations and searches for lower states under strain of the perfect supercell, in the DFT code, 3 runs (96 atoms): 70 to 139 s each on 32 vCPUs (AMD EPYC).", "PBEsol relaxations and searches for lower states under strain, in the DFT code, 3 runs (96 atoms): 370 to 785 s each on 32 vCPUs (AMD EPYC).", "r²SCAN relaxation and search for lower states of the perfect supercell, in the DFT code (96 atoms): 51 s on 32 vCPUs (AMD EPYC).", "r²SCAN relaxation and search for lower states, in the DFT code (96 atoms): 598 s on 32 vCPUs (AMD EPYC).", "RPBE relaxation and search for lower states of the perfect supercell, in the DFT code (96 atoms): 33 s on 32 vCPUs (AMD EPYC).", "RPBE relaxation and search for lower states, in the DFT code (96 atoms): 228 s on 32 vCPUs (AMD EPYC)."]}